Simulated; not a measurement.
{"material": "amorphous Al₀.₉La₀.₁O₁.₅ on monolayer MoS₂", "family": "amorphous insulators on monolayer channels", "design": {"channel": "MoS2", "host": "Al", "guest": "La", "share": 0.1, "nitrogen": 0}, "what": "one periodic stack of amorphous Al₀.₉La₀.₁O₁.₅ and monolayer MoS₂, with two interfaces", "formula": "Al47La5Mo12H8O82S24", "method": "A stack is periodic, with one perfect trigonal prismatic sheet of 12 formula units between the two faces of a film of the insulator. The film was melted and quenched alone by the learned potential PET-MAD, with every mass set to 25 u, and four hydrogens on each face, which extra anions balance (two H₂O in an oxide). Restraints kept it within 21 Å, the anions apart, and each hydrogen on an anion near its face. That potential, with D3's dispersion, laid the sheet on the film and set the stack's height. Then r²SCAN+rVV10 relaxed its atoms for up to about eight steps at Γ, and r²SCAN at one other k-point lined up the sheet and the film's middle by the potentials at their atoms. The insulator's edges are medians over 6 cells of the glass alone, which PET-MAD quenched and r²SCAN relaxed. They are from PBE0 with 1/ε∞ of exact exchange, in one snapshot of PET-MAD's zero-point and 300 K vibrations. The sheet is cut from the 2H crystal, as r²SCAN+rVV10 relaxes that. Its edges are the free sheet's in HSE06, each moved as spin–orbit coupling moves r²SCAN's. The code is our DFT code, but for the crystal, the spin–orbit shifts and the glass's ε∞, which are VASP's.", "check_against_measurements": {"summary": "This method failed its check, against 20 barriers for holes by photoemission on MoS₂ and WS₂ of one or more layers. A change of insulator was 1.31 eV off (root mean square), where 0.5 was allowed and predicting no change gives 1.28. The values were 1.0 eV off, and the worst, one each of TiO₂ and ZnO, 2.5 eV. Three changes of channel on silica were 0.95 eV off, against 0.57. Six conduction edges by internal photoemission were from 0.4 eV too low to 1.4 eV too high. These figures are from before hydrogen was tethered to the anions in the melt. The channel's gap, which the barrier for electrons subtracts, is unchecked, as are the density, the permittivity and the bonds.", "properties": {}}, "caveats": ["The barriers rest on the dipoles of the film's faces, which the potential and the assumed amount of hydrogen set, and the standard errors leave that out. The potential feels no long-range field, and nothing keeps a film unpolarised. So a stack's barriers are for the film's middle, between faces whose own can differ by 2 eV. An insulator that is grown on a sheet may meet it quite differently, and its screening of the sheet's gap isn't included.", "A stack has a gap if r²SCAN gives it over 0.3 eV at its one k-point. The others are averaged in, and the mean is unsound if they are the majority.", "By our own rule, a cell is partly crystallised if its cations' strongest Bragg peak is over half a perfect crystal's. Glassy ones have 0.15 to 0.4 of it, and some lie between.", "The hybrid's gaps of these glasses can miss those of real films by about 2 eV either way. Silica's is 9.9 eV against a measured 8.9 (Afanas'ev and Stesmans, 2000).", "The quick quench leaves defects in some films, such as molecules of water, or silicon with under four anions."], "against_photoemission": "This very pair wasn't compared. In the check's Al₂O₃ on monolayer MoS₂, the insulator's conduction edge over the channel's valence edge is 0.31 eV above one group's measured value, and the barrier for holes is 0.61 eV below one group's measured value. In the check's Al₂O₃ on multilayer MoS₂, the barrier for holes is within 0.1 eV of the median of 2 series of measurements (whose values span 0.0 eV). This design may miss by another amount.", "this_stack": {"electron_barrier_ev": 3.106, "hole_barrier_ev": 1.871, "r2scan_gap_at_one_k_point_ev": 2.127}, "mean_of_all_stacks": {"electron_barrier_ev": 2.324, "hole_barrier_ev": 2.651, "percent_with_a_gap": 100.0}, "partly_crystallised": false, "strongest_bragg_peak_of_the_cations": 0.202, "closest_pair_across_without_hydrogen": {"atoms": "S–O", "angstrom": 2.97}, "hydrogens_on_no_anion": 0, "oxygens_with_two_or_more_hydrogens": 1, "quench_ps": 15.0, "structure_from_learned_potential": {"lattice_angstrom": [[11.0, 0.0, 0.0], [-5.5, 9.526, 0.0], [0.0, 0.0, 26.257]], "sites_fractional": [["Mo", 0.1731, 0.6772, 0.0537], ["S", 0.8368, 0.3428, 0.9942], ["S", 0.8371, 0.3434, 0.1128], ["Mo", 0.337, 0.0104, 0.0536], ["S", 0.0059, 0.6772, 0.9953], ["S", 0.0033, 0.6761, 0.1114], ["Mo", 0.1697, 0.1771, 0.0535], ["S", 0.8368, 0.8443, 0.9944], ["S", 0.8382, 0.845, 0.1129], ["Mo", 0.3381, 0.5106, 0.054], ["S", 0.0033, 0.1767, 0.9942], ["S", 0.0037, 0.1772, 0.1129], ["Mo", 0.505, 0.8452, 0.0544], ["S", 0.1718, 0.51, 0.9945], ["S", 0.1706, 0.5101, 0.113], ["Mo", 0.5035, 0.3431, 0.0536], ["S", 0.1707, 0.0114, 0.9941], ["S", 0.1706, 0.0122, 0.1124], ["Mo", 0.6709, 0.678, 0.0539], ["S", 0.3368, 0.3431, 0.9949], ["S", 0.3369, 0.3431, 0.1129], ["Mo", 0.8372, 0.011, 0.0538], ["S", 0.5049, 0.6798, 0.9956], ["S", 0.5046, 0.678, 0.1134], ["Mo", 0.6708, 0.1766, 0.0537], ["S", 0.339, 0.8442, 0.9947], ["S", 0.3375, 0.8445, 0.1131], ["Mo", 0.836, 0.5083, 0.0534], ["S", 0.5042, 0.177, 0.9945], ["S", 0.5037, 0.1769, 0.1128], ["Mo", 0.0042, 0.8455, 0.0533], ["S", 0.6704, 0.5109, 0.9945], ["S", 0.6706, 0.5103, 0.1127], ["Mo", 0.0036, 0.3429, 0.0535], ["S", 0.6706, 0.0104, 0.9947], ["S", 0.6717, 0.0119, 0.1133], ["O", 0.4664, 0.5406, 0.3798], ["O", 0.9615, 0.568, 0.4844], ["La", 0.8974, 0.3269, 0.5182], ["O", 0.7382, 0.5021, 0.3204], ["Al", 0.7998, 0.0501, 0.5983], ["Al", 0.1318, 0.7907, 0.2682], ["Al", 0.5205, 0.5128, 0.8416], ["O", 0.7084, 0.0648, 0.788], ["O", 0.505, 0.0619, 0.7119], ["Al", 0.0838, 0.5826, 0.4332], ["Al", 0.5605, 0.1885, 0.4342], ["Al", 0.8074, 0.7397, 0.6498], ["O", 0.214, 0.3896, 0.8345], ["O", 0.9228, 0.5843, 0.7642], ["Al", 0.5298, 0.9975, 0.772], ["O", 0.3638, 0.6452, 0.5487], ["Al", 0.1096, 0.664, 0.7823], ["Al", 0.8485, 0.5109, 0.827], ["O", 0.9291, 0.4147, 0.3298], ["O", 0.9845, 0.3166, 0.7758], ["Al", 0.8589, 0.2909, 0.378], ["La", 0.6801, 0.6783, 0.3412], ["O", 0.4195, 0.7712, 0.3628], ["Al", 0.956, 0.6292, 0.6015], ["O", 0.6846, 0.8212, 0.513], ["O", 0.5386, 0.8588, 0.7287], ["Al", 0.3403, 0.5941, 0.3697], ["O", 0.424, 0.7813, 0.6366], ["Al", 0.3124, 0.7522, 0.583], ["Al", 0.3772, 0.0698, 0.3419], ["O", 0.0724, 0.6128, 0.2782], ["Al", 0.527, 0.0681, 0.5532], ["O", 0.0429, 0.5495, 0.8375], ["O", 0.8712, 0.1503, 0.3501], ["O", 0.5085, 0.8417, 0.462], ["La", 0.1596, 0.8655, 0.5118], ["O", 0.6274, 0.443, 0.7369], ["O", 0.9071, 0.2717, 0.8695], ["Al", 0.2975, 0.3378, 0.6657], ["Al", 0.1577, 0.3568, 0.4457], ["O", 0.2241, 0.6039, 0.7549], ["O", 0.4517, 0.5886, 0.7056], ["Al", 0.2708, 0.0224, 0.7911], ["O", 0.7218, 0.9964, 0.6587], ["O", 0.9364, 0.9203, 0.6649], ["O", 0.4775, 0.5299, 0.9022], ["O", 0.4724, 0.5406, 0.4958], ["O", 0.1349, 0.7031, 0.5869], ["O", 0.2969, 0.9186, 0.2961], ["O", 0.425, 0.351, 0.8061], ["Al", 0.3881, 0.2421, 0.5016], ["O", 0.6721, 0.4942, 0.836], ["O", 0.7865, 0.983, 0.26], ["Al", 0.8034, 0.4962, 0.7122], ["O", 0.9024, 0.2309, 0.6028], ["La", 0.813, 0.9587, 0.731], ["O", 0.0937, 0.1877, 0.4083], ["O", 0.2363, 0.4911, 0.3183], ["O", 0.9106, 0.9914, 0.5701], ["O", 0.4487, 0.1764, 0.5527], ["O", 0.4451, 0.0297, 0.3984], ["O", 0.5296, 0.6345, 0.795], ["Al", 0.034, 0.944, 0.3344], ["O", 0.8916, 0.627, 0.8856], ["O", 0.6152, 0.1274, 0.4857], ["La", 0.2809, 0.3122, 0.3007], ["O", 0.8878, 0.9074, 0.3727], ["Al", 0.2503, 0.1664, 0.4129], ["O", 0.2222, 0.3438, 0.7263], ["O", 0.8885, 0.7404, 0.5816], ["Al", 0.8206, 0.2282, 0.8117], ["O", 0.8783, 0.4507, 0.5872], ["O", 0.5096, 0.1795, 0.2969], ["O", 0.8229, 0.0734, 0.4528], ["O", 0.6917, 0.2781, 0.3864], ["O", 0.4235, 0.2601, 0.3679], ["O", 0.0408, 0.2991, 0.2614], ["O", 0.1705, 0.1886, 0.6352], ["Al", 0.0464, 0.0192, 0.6153], ["O", 0.9214, 0.7972, 0.4815], ["Al", 0.3179, 0.1762, 0.5963], ["Al", 0.9295, 0.1299, 0.2865], ["O", 0.3401, 0.4741, 0.6191], ["O", 0.2728, 0.0868, 0.4673], ["Al", 0.3939, 0.851, 0.4157], ["O", 0.3792, 0.9007, 0.5446], ["Al", 0.5914, 0.5866, 0.7387], ["Al", 0.2464, 0.2893, 0.7907], ["Al", 0.5401, 0.9493, 0.6674], ["Al", 0.8696, 0.6389, 0.4469], ["O", 0.9908, 0.7782, 0.3072], ["Al", 0.3093, 0.4543, 0.5465], ["Al", 0.837, 0.825, 0.5346], ["O", 0.1415, 0.3843, 0.5119], ["O", 0.4308, 0.8316, 0.8087], ["O", 0.7368, 0.3288, 0.6784], ["Al", 0.8855, 0.3523, 0.6396], ["Al", 0.5515, 0.2052, 0.668], ["O", 0.6445, 0.6992, 0.6226], ["Al", 0.9272, 0.5802, 0.3272], ["O", 0.3161, 0.2966, 0.5496], ["Al", 0.9105, 0.0639, 0.4003], ["O", 0.4233, 0.261, 0.6554], ["Al", 0.671, 0.981, 0.4878], ["O", 0.0615, 0.0838, 0.2944], ["O", 0.5393, 0.3265, 0.4618], ["O", 0.2221, 0.7644, 0.4412], ["O", 0.8732, 0.6192, 0.6625], ["O", 0.5449, 0.0841, 0.622], ["Al", 0.5726, 0.324, 0.7963], ["Al", 0.6058, 0.3247, 0.3359], ["O", 0.9684, 0.6235, 0.3927], ["Al", 0.0612, 0.3945, 0.8407], ["Al", 0.1124, 0.4243, 0.7297], ["Al", 0.509, 0.4716, 0.4387], ["Al", 0.4207, 0.6945, 0.7596], ["O", 0.7395, 0.3302, 0.8043], ["Al", 0.075, 0.4544, 0.2909], ["O", 0.1559, 0.8566, 0.2084], ["O", 0.1907, 0.8443, 0.7883], ["O", 0.9756, 0.3658, 0.4301], ["O", 0.0247, 0.4437, 0.6798], ["O", 0.1778, 0.1079, 0.7875], ["O", 0.4574, 0.1185, 0.7997], ["O", 0.6774, 0.0324, 0.5529], ["O", 0.2021, 0.0317, 0.3635], ["Al", 0.5042, 0.7099, 0.5036], ["Al", 0.474, 0.6455, 0.6403], ["O", 0.7465, 0.7291, 0.7189], ["O", 0.5012, 0.492, 0.2755], ["O", 0.6989, 0.5866, 0.4223], ["O", 0.1784, 0.0002, 0.5856], ["O", 0.2217, 0.532, 0.4207], ["O", 0.3171, 0.3346, 0.4453], ["H", 0.0879, 0.8035, 0.1827], ["H", 0.3679, 0.9542, 0.2697], ["H", 0.7067, 0.9875, 0.2478], ["H", 0.5506, 0.4863, 0.2461], ["H", 0.9638, 0.6408, 0.9102], ["H", 0.3748, 0.8177, 0.8384], ["H", 0.809, 0.6114, 0.9044], ["H", 0.3804, 0.5026, 0.9063]]}, "structure_after_r2scan": {"lattice_angstrom": [[11.0, 0.0, 0.0], [-5.5, 9.526, 0.0], [0.0, 0.0, 26.257]], "sites_fractional": [["Mo", 0.1798, 0.7086, 0.0622], ["S", 0.8456, 0.3746, 0.002], ["S", 0.8453, 0.3748, 0.1214], ["Mo", 0.3455, 0.0418, 0.0619], ["S", 0.0134, 0.7084, 0.0027], ["S", 0.0113, 0.7071, 0.1209], ["Mo", 0.1782, 0.2088, 0.0617], ["S", 0.8455, 0.8752, 0.0023], ["S", 0.8458, 0.8753, 0.1213], ["Mo", 0.3461, 0.542, 0.0621], ["S", 0.0117, 0.2086, 0.0021], ["S", 0.0118, 0.2084, 0.1214], ["Mo", 0.5125, 0.8754, 0.0621], ["S", 0.1795, 0.5418, 0.0025], ["S", 0.1789, 0.5414, 0.1216], ["Mo", 0.5119, 0.3749, 0.0616], ["S", 0.179, 0.0422, 0.0022], ["S", 0.179, 0.0435, 0.1207], ["Mo", 0.679, 0.7085, 0.0618], ["S", 0.3448, 0.3749, 0.0026], ["S", 0.3454, 0.3746, 0.1215], ["Mo", 0.8457, 0.042, 0.0618], ["S", 0.5125, 0.7091, 0.0026], ["S", 0.5129, 0.7087, 0.1216], ["Mo", 0.6789, 0.2084, 0.0617], ["S", 0.346, 0.8751, 0.0025], ["S", 0.3459, 0.8756, 0.1216], ["Mo", 0.8451, 0.5409, 0.0616], ["S", 0.512, 0.2081, 0.0022], ["S", 0.5122, 0.2085, 0.1212], ["Mo", 0.0123, 0.8754, 0.0617], ["S", 0.679, 0.5419, 0.002], ["S", 0.6787, 0.5413, 0.1211], ["Mo", 0.012, 0.3748, 0.0618], ["S", 0.6788, 0.0416, 0.0023], ["S", 0.6794, 0.0424, 0.1214], ["O", 0.4731, 0.5445, 0.3802], ["O", 0.9615, 0.5595, 0.4816], ["La", 0.899, 0.3185, 0.5163], ["O", 0.7389, 0.4917, 0.3163], ["Al", 0.7951, 0.0397, 0.596], ["Al", 0.136, 0.788, 0.2685], ["Al", 0.5213, 0.5079, 0.8413], ["O", 0.7072, 0.0573, 0.7851], ["O", 0.503, 0.0545, 0.7093], ["Al", 0.0823, 0.5739, 0.43], ["Al", 0.5601, 0.1806, 0.4312], ["Al", 0.8038, 0.7289, 0.6476], ["O", 0.2141, 0.3836, 0.833], ["O", 0.919, 0.5749, 0.7626], ["Al", 0.5278, 0.9897, 0.7696], ["O", 0.3602, 0.6353, 0.5457], ["Al", 0.1063, 0.6553, 0.7806], ["Al", 0.8459, 0.5021, 0.8258], ["O", 0.9355, 0.411, 0.3271], ["O", 0.9844, 0.3119, 0.7742], ["Al", 0.8577, 0.2855, 0.3748], ["La", 0.6824, 0.666, 0.3404], ["O", 0.4136, 0.7641, 0.3588], ["Al", 0.9537, 0.6207, 0.5991], ["O", 0.6826, 0.8117, 0.51], ["O", 0.5325, 0.8502, 0.7262], ["Al", 0.3422, 0.587, 0.3661], ["O", 0.4202, 0.772, 0.634], ["Al", 0.3092, 0.7426, 0.5801], ["Al", 0.3775, 0.0602, 0.3371], ["O", 0.075, 0.6084, 0.2734], ["Al", 0.5242, 0.0582, 0.55], ["O", 0.0403, 0.5418, 0.8361], ["O", 0.8666, 0.1433, 0.3462], ["O", 0.5071, 0.8315, 0.4584], ["La", 0.1601, 0.8595, 0.5083], ["O", 0.6226, 0.4316, 0.7357], ["O", 0.9075, 0.2614, 0.8676], ["Al", 0.2946, 0.327, 0.6631], ["Al", 0.1551, 0.3489, 0.4412], ["O", 0.2216, 0.5954, 0.7536], ["O", 0.4491, 0.5828, 0.704], ["Al", 0.27, 0.0143, 0.7896], ["O", 0.7165, 0.9867, 0.6562], ["O", 0.9326, 0.9096, 0.6626], ["O", 0.4878, 0.534, 0.9027], ["O", 0.4711, 0.5308, 0.4941], ["O", 0.1326, 0.6954, 0.5846], ["O", 0.2954, 0.8875, 0.3038], ["O", 0.425, 0.3436, 0.8071], ["Al", 0.3797, 0.229, 0.4974], ["O", 0.673, 0.4897, 0.8348], ["O", 0.7718, 0.0055, 0.2495], ["Al", 0.7991, 0.4882, 0.7105], ["O", 0.8981, 0.2204, 0.6008], ["La", 0.8049, 0.9441, 0.7288], ["O", 0.092, 0.1819, 0.4025], ["O", 0.2434, 0.4859, 0.3133], ["O", 0.9064, 0.9813, 0.5679], ["O", 0.4396, 0.1607, 0.5479], ["O", 0.4421, 0.0222, 0.3956], ["O", 0.5263, 0.625, 0.7933], ["Al", 0.0281, 0.9373, 0.3289], ["O", 0.8876, 0.6077, 0.8878], ["O", 0.6127, 0.1172, 0.4825], ["La", 0.2679, 0.2935, 0.2915], ["O", 0.884, 0.9003, 0.3682], ["Al", 0.2515, 0.1643, 0.4064], ["O", 0.2228, 0.3352, 0.7247], ["O", 0.8835, 0.7295, 0.5793], ["Al", 0.8196, 0.2195, 0.8099], ["O", 0.8774, 0.4422, 0.5851], ["O", 0.5114, 0.168, 0.2938], ["O", 0.8214, 0.064, 0.4495], ["O", 0.6901, 0.271, 0.3829], ["O", 0.4239, 0.2562, 0.3634], ["O", 0.0441, 0.2961, 0.2583], ["O", 0.1665, 0.1789, 0.6327], ["Al", 0.0426, 0.0095, 0.6131], ["O", 0.9189, 0.7873, 0.4791], ["Al", 0.314, 0.1659, 0.5929], ["Al", 0.9205, 0.1274, 0.2814], ["O", 0.3389, 0.4647, 0.6167], ["O", 0.2638, 0.0774, 0.461], ["Al", 0.3918, 0.8436, 0.4131], ["O", 0.3774, 0.89, 0.5413], ["Al", 0.586, 0.5752, 0.7369], ["Al", 0.2475, 0.2829, 0.7898], ["Al", 0.5355, 0.9406, 0.6647], ["Al", 0.8697, 0.6296, 0.4447], ["O", 0.9883, 0.7693, 0.305], ["Al", 0.3084, 0.4452, 0.5436], ["Al", 0.8346, 0.8155, 0.5322], ["O", 0.1417, 0.3769, 0.5077], ["O", 0.4312, 0.8243, 0.8071], ["O", 0.7352, 0.3212, 0.6764], ["Al", 0.8842, 0.3439, 0.6376], ["Al", 0.5491, 0.197, 0.6654], ["O", 0.641, 0.6898, 0.6212], ["Al", 0.9274, 0.5726, 0.324], ["O", 0.3111, 0.2854, 0.5461], ["Al", 0.9081, 0.0575, 0.3962], ["O", 0.4205, 0.2517, 0.6518], ["Al", 0.6695, 0.9718, 0.4848], ["O", 0.0418, 0.0664, 0.2863], ["O", 0.533, 0.3144, 0.4586], ["O", 0.2204, 0.7556, 0.4383], ["O", 0.8711, 0.6099, 0.6604], ["O", 0.5416, 0.076, 0.6189], ["Al", 0.5707, 0.3153, 0.7956], ["Al", 0.6019, 0.316, 0.332], ["O", 0.9666, 0.615, 0.3896], ["Al", 0.0604, 0.3871, 0.8387], ["Al", 0.1129, 0.4165, 0.7279], ["Al", 0.5079, 0.4633, 0.4367], ["Al", 0.418, 0.6863, 0.758], ["O", 0.7371, 0.3211, 0.8047], ["Al", 0.0806, 0.4524, 0.2875], ["O", 0.1584, 0.8873, 0.2154], ["O", 0.1875, 0.836, 0.7869], ["O", 0.9735, 0.357, 0.4272], ["O", 0.025, 0.4326, 0.6774], ["O", 0.1796, 0.1018, 0.7866], ["O", 0.4562, 0.11, 0.798], ["O", 0.6742, 0.0219, 0.55], ["O", 0.2021, 0.035, 0.3534], ["Al", 0.502, 0.7005, 0.5011], ["Al", 0.4706, 0.6364, 0.6383], ["O", 0.7433, 0.7149, 0.7171], ["O", 0.4984, 0.4723, 0.2737], ["O", 0.6985, 0.5734, 0.4207], ["O", 0.1738, 0.9902, 0.5831], ["O", 0.2182, 0.5229, 0.4153], ["O", 0.3151, 0.3288, 0.4407], ["H", 0.0794, 0.8934, 0.2034], ["H", 0.3623, 0.8528, 0.3043], ["H", 0.6904, 0.0164, 0.2494], ["H", 0.5555, 0.4685, 0.2466], ["H", 0.9663, 0.6285, 0.9098], ["H", 0.376, 0.8106, 0.837], ["H", 0.8087, 0.5966, 0.9078], ["H", 0.3921, 0.5112, 0.9078]]}, "definitions": "The barrier for holes is the channel's valence edge less the insulator's, and that for electrons is the insulator's conduction edge less the channel's. By our own rule, the glass's valence edge passes over one filled level for every 20 anions, which in oxides usually puts it 0.2 to 0.7 eV under the highest, and with nitrogen can put it further. Its conduction edge passes over up to as many empty levels that are spread over fewer than ten atoms.", "run_times": ["r²SCAN and HSE06 on the channel in our DFT code, 2 runs (3 to 12 atoms): 8 to 30 s each on 16 vCPUs (AMD EPYC, Intel Xeon).", "melt, quench and vibrations of the glass with PET-MAD, 6 runs (120 atoms): 2,777 to 2,895 s each on 4 vCPUs (AMD EPYC).", "r²SCAN relaxation of the glass in our DFT code, 6 runs (120 atoms): 106 to 367 s each on 16 vCPUs (AMD EPYC, Intel Xeon).", "levels of the glass in our DFT code, once with HSE06 and twice with dielectric-dependent PBE0, 6 runs (120 atoms): 172 to 497 s each on 16 vCPUs (AMD EPYC, Intel Xeon).", "melt and quench of the film with PET-MAD, 16 runs (142 atoms): 2,081 to 4,354 s each on 4 vCPUs (AMD EPYC).", "relaxation of the sheet on the film with PET-MAD and D3, 16 runs (178 atoms): 449 to 817 s each on 4 vCPUs (AMD EPYC).", "r²SCAN+rVV10 relaxation of the stack in our DFT code, 16 runs (178 atoms): 58 to 168 s each on 16 vCPUs (AMD EPYC, Intel Xeon)."]}